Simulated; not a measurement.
{"formula": "Ge5F12", "space_group": "P2_1/c", "property": "band gap under pressure", "method": {"name": "r²SCAN+rVV10, from cells of slightly less and more volume with the shape and atoms relaxed, at 0 K", "program": "dft", "known_error": "In our tests of r²SCAN on nine mostly stiff crystals without moments, the gap's dE/d ln V was on average 1.0 eV from the measured one and its dE/dP 7 meV per GPa, though a soft crystal's error per GPa can be many times that."}, "notes": ["The remaining notes are on the crystal's structure and ground state.", "The gap of a halide in r²SCAN+rVV10 is typically 25 to 35% too narrow, by our tests."], "caution": "Some of these results are doubtful; see the notes after them.", "values": {"gap_slope_with_pressure_meV_per_GPa": -18.3, "gap_slope_with_log_volume_eV": 0.36, "least_direct_gap_slope_with_log_volume_eV": 0.19, "hydrostatic_bulk_modulus_GPa": 19.9}, "structure": {"cell": {"a": 8.325, "b": 7.559, "c": 7.678, "beta": 93.79}, "sites": [["Ge", "2a", 0, 0, 0], ["Ge", "4e", 0.2014, 0.0624, 0.62], ["Ge", "4e", 0.3981, 0.6368, 0.6718], ["F", "4e", 0.0471, 0.1343, 0.1836], ["F", "4e", 0.1394, 0.6661, 0.5887], ["F", "4e", 0.1654, 0.1035, 0.8895], ["F", "4e", 0.3347, 0.5617, 0.8809], ["F", "4e", 0.3482, 0.6204, 0.2339], ["F", "4e", 0.3744, 0.2113, 0.6608]], "relaxed_in": "r²SCAN+rVV10", "starting_structure": "a measured one from the Crystallography Open Database"}, "ground_state": {"method": "r²SCAN+rVV10", "program": "dft", "energy_above_hull_meV_per_atom": 6, "band_gap_eV": 4.95, "magnetic_order": "none"}, "notes_on_the_results": {"notes": ["With 2% less and more volume (steps of 0.02 in ln V), and the shape and atoms relaxed, the pressure changes by +0.42 and −0.37 GPa, which is a bulk modulus of 19.9 GPa. Each 1% of volume changes a by 0.26%, b by 0.28% and c by 0.46%, and the angles too.", "The r²SCAN+rVV10 gap changes by −7 meV when squeezed and by +7 meV when stretched, so dE/d ln V is 0.36 eV and dE/dP is −18.3 meV per GPa.", "The least direct gap changes by −4 meV when squeezed and by +4 meV when stretched, so its dE/d ln V is 0.19 eV and its dE/dP is −9.6 meV per GPa.", "A slope of under 1 eV in the volume is within the method's error, so even its sign is unsure.", "The remaining notes are on the crystal's structure and ground state.", "Its volume ends 6% smaller than in the measured structure from which it began, which is beyond the usual error."]}, "run_times": {"this_property": ["r²SCAN+rVV10 relaxation in a fixed cell, 9 runs (34 atoms, 90 k-points): from 24 s (1 step) to 88 s (7 steps) on 16 vCPUs (AMD EPYC), summing to 8.6 min.", "r²SCAN+rVV10 single point with band energies, 3 runs (34 atoms, 3×3×3 k-mesh): from 16 s (bands at 39 k-points) to 21 s (bands at 37 k-points) on 16 vCPUs (AMD EPYC), summing to 53 s.", "Together these used 2.5 vCPU-hours."]}}